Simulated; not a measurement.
{"formula": "Bi2Pd(SeO3)4", "space_group": "P2_1/c", "property": "surface energy and band edges", "of": {"face": "(2 1 0)", "terminations": ["Bi, with O at 0.25 Å beneath it as cut", "Pd, with Bi at 0.27 Å, O at 0.52 Å, BiO2 at 0.81 Å, O at 1.04 Å and SeO3 at 1.20 Å beneath it as cut"]}, "method": {"name": "r²SCAN on a slab", "program": "dft"}, "notes": ["The slab's two sides differ, so its energy and stress are their means, and any pair of numbers is in the order of the terminations.", "The slab is bare and stoichiometric. A learned potential (PET-OMat) chose its cut.", "The values leave out spin–orbit coupling."], "caution": "Some of these results are doubtful; see the notes after them.", "values": {"mean_surface_energy_J_per_m2": null, "ionisation_energy_eV": null, "electron_affinity_eV": null}, "structure": {"cell": {"a": 10.84, "b": 7.235, "c": 8.133, "beta": 109.7}, "sites": [["Bi", "4e", 0.4063, 0.122, 0.2563], ["Pd", "2a", 0, 0, 0], ["Se", "4e", 0.135, 0.1703, 0.3876], ["Se", "4e", 0.3151, 0.6738, 0.3633], ["O", "4e", 0.0647, 0.119, 0.8201], ["O", "4e", 0.1557, 0.0984, 0.194], ["O", "4e", 0.2963, 0.2178, 0.4802], ["O", "4e", 0.3257, 0.6166, 0.5698], ["O", "4e", 0.4078, 0.5151, 0.3044], ["O", "4e", 0.427, 0.6445, 0.9194]], "relaxed_in": "r²SCAN", "starting_structure": "a calculated one from the Materials Project", "slab": {"atoms": 190, "thickness_A": 20.8, "surface_cell": {"a": 8.13, "b": 18.08, "gamma": 101.7}}}, "ground_state": {"method": "r²SCAN", "program": "dft", "energy_above_hull_meV_per_atom": 0, "magnetic_order": "none"}, "notes_on_the_results": {"notes": ["As cut, the slab has an electric field inside, from a polar cut or from charge that passes between its sides, and it wasn't relaxed. Another termination of this face needn't have one. Such a field tilts a slab's levels, and makes its energy depend on its thickness. So its figures are unreliable, and none is given as a value.", "The cut breaks 6.9 Bi–O (2.36 to 2.65 Å) and 1.4 Pd–O (2.01 to 2.02 Å) bonds per nm², besides 2.8 Bi–O (2.87 Å) contacts, for the two new faces together.", "The remaining notes are on the crystal's structure and ground state.", "Without spin–orbit coupling, a wide gap in r²SCAN of an oxide of Bi is typically within about 10% of the measured edge of absorption."], "on_the_method": {"known_error": "None applies, since it gives no value."}}, "run_times": {"this_property": ["The learned potential PET-OMat, first guess at the structure, which DFT may not use (38 atoms): 17 s on 4 vCPUs (AMD EPYC).", "The learned potential PET-OMat, screening and relaxations of candidate slabs, 5 runs: from 2.1 min (at most 128 atoms, 1 face) to 12 min (at most 128 atoms, 13 faces) on 16 vCPUs, summing to 29 min.", "r²SCAN single point, 16 runs: from 8 s (38 atoms, 24 k-points) to 14 min (190 atoms, 21 k-points, cell with vacuum) on 16 vCPUs, summing to 38 min.", "r²SCAN relaxation in a fixed cell, 4 runs (6 k-points, cell with vacuum): from 40 s (76 atoms, 6 steps) to 2.2 min (114 atoms, 8 steps) on 16 vCPUs (AMD EPYC), summing to 5.7 min.", "r²SCAN single point with band energies, 2 runs (114 atoms, cell with vacuum): 1.7 min (9 k-points, bands at 16 k-points) and 2.4 min (6 k-points, bands at 14 k-points) on 16 vCPUs (AMD EPYC).", "r²SCAN single point with band energies, 2 runs (38 atoms, bands at 1 k-point): 25 s (12 k-points) and 29 s (18 k-points) on 4 vCPUs (AMD EPYC).", "HSE06 single point with band energies (38 atoms, 18 k-points, bands at 1 k-point): 38 s on 32 vCPUs (AMD EPYC).", "HSE06 single point, 2 runs (76 atoms, 4 k-points, cell with vacuum): 2.0 to 3.8 min each on 16 vCPUs.", "Together these used 22 vCPU-hours.", "These runs were for 4 cuts of its faces together."]}}